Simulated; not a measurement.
{"film": "amorphous InGaZnO₄ of low density (5.53 g/cm³)", "defect": "one F in place of an O", "series": "F atoms in place of O in amorphous InGaZnO₄ of low density (5.53 g/cm³), from site to site", "method": "Plane-wave PAW DFT in our DFT code, at the one k-point (¼, ¼, ¼) and at the film's own fixed lattice. r²SCAN found the structures, with the middle of a smooth cutoff at 330 eV in the searches and then at 540 eV. HSE06, DD-PBE0 and HISS are single points at those structures, at 510 eV. DD-PBE0 has 1/ε∞ = 0.292 of exact exchange, by the film's calculated ε∞, and HISS is a double range-separated hybrid. An even number of electrons was relaxed without spin, and then tested for a lower magnetic state in r²SCAN, but not in the hybrids. \"HSE06, relaxed\" is no single point, but has each structure converged again in HSE06. At each charge DFT relaxed starting structures about the site. Where a first round of those gave a form of the wanted sort, with an even number of electrons, a learned potential proposed more. The lowest form of that sort was taken, which needn't be the lowest in the cell. Where hops were searched, it then settled, step by step, into any lower minimum that it reaches with its charge kept, either over less than 0.2 eV or, if that minimum is no hop away, by a way no higher than its lowest hop. The film wasn't annealed about it. At +1 it's the ion F⁻ at the chosen O's site, or within 2.5 Å of it. At −1, r²SCAN searched for a form that traps two further electrons on metals, of which one lies within 4.2 Å of that site or of the ion. Where there is none, or the level (+1/−1) lies over the conduction edge, it's a shallow donor as far as this search shows, and any such trap is at most metastable. Its starts had the ion at or beside its site, so that form and level are for an ion that has had no time to diffuse away. Parting into a neutral vacancy and a distant ion is often lower, and is estimated apart, where both were calculated. That adds the vacancy's formation energy to that of the added ion that is its cell's lowest in r²SCAN, with no interaction or barrier. Charge 0 wasn't searched, since all three traps of one electron that we tested gave it to the band in a larger cell. A formation energy has the Fermi level at the same method's conduction edge, counts F from ½F₂ and O from ½O₂ at rest, and has Kumagai and Oba's correction for a charge's images. A level (q/q′) is the Fermi level at which those charges' lowest forms tie. Unless they say otherwise, levels are counted from the same method's conduction edge in the perfect cell, with its atoms at rest, so a positive one is in the band. The valence edge is that cell's highest filled level, and a level under it means that the holes would rather be in the band. Two charges' forms may lie at different places, and what is calculated from both then includes the energy of that move. The edges are from a 2×2×2 mesh through Γ. Electrons that spread over more than a quarter of the atoms are the band's, and give no value. Atoms' charges and spins, lengths and harmonic wavenumbers are r²SCAN's, the last with all but the defect's own atoms held. A free energy adds the ideal gases, those atoms' modes and an O₂'s spin states, less the chosen O's three modes for each O of the film that those atoms include or replace, and no other change in the film's vibrations or edges. To see whether the glass itself had relaxed, each of r²SCAN's forms was undone and relaxed, which can miss a gain. A form one hop away wasn't, and may include one. It's the end of a hop that was recorded, and others may end lower. In, Ga and Zn count as bonded to O, F or N within 2.65, 2.35 and 2.5 Å, and to Cl within 0.35 more. Two anions are bonded within 2.1 Å, or 2.3 with Cl. A metal's count of O leaves out an added O₂. Its bond to O is broken or made if it passes that length by 0.15 Å on both sides. Coordinates are in Å from the middle of the defect's anions, or from the O that has most of a lone hole, as are a form's distances to the chosen site and to other forms. The film's change leaves out any atom that is added or taken out, with its bonds.", "film's_making": "The film is modelled by 8 cubic, periodic and stoichiometric cells of 168 atoms, with no surface and no hydrogen of their own. A learned potential cooled each from a melt, at 10 K/ps from 1,900 to 700 K, in a swollen box that it then released, which left it less dense, with wider voids. r²SCAN relaxed the cells to zero pressure, though a cube keeps a shear stress of about 1 GPa, and aged them: it put a vacancy (neutral, and +2) or a proton at each O, or a hydride beside each metal atom, relaxed, undid that and relaxed again, and kept any form that was over 0.04 eV lower with no O–O or metal–metal bond. A wider search can still find lower ones. A sputtered or ALD film isn't made so, and its structure may differ.", "known_errors": "At 30 sites of ten such defects in three compositions, r²SCAN's search was repeated with up to twice the starts and other random shakes. Of their 55 forms, 51 kept their energy within 0.05 eV. The other four differed by 0.3 to 0.5 eV (20 to 35% of r²SCAN's mean gap), two each way, so a search can miss a lower form. The two that fell were among the five traps beside F or Cl, so the level (+1/−1) may well be too high, there by 0.15 eV. In cells four times as large, relaxed again in r²SCAN at the lower cutoff and with no new search, 55 formation energies moved by 0.13 eV, and 39 levels by 0.12 (root mean squares; both about 9% of that gap). Those of charged added O, of two holes and of two trapped electrons moved by up to 0.5. At the same structures, 16 r²SCAN levels differed in VASP by 0.04 eV, and 47 formation energies by 0.08 (root mean squares; 3 and 6% of that gap). From each method's conduction edge, 27 two-electron levels of added O, and of N, F or Cl in an O's place, lay on average 0.60 eV higher in r²SCAN than in the RPA with G₀W₀'s edge, and 0.42 higher in HSE06 (20 and 14% of G₀W₀'s gap). DD-PBE0's and HISS's differed from the RPA's by 2 and 4% of it (root mean squares).", "lab_check": "No energy or level of this defect in an amorphous film was compared with a measurement, so those and their trends with composition are unchecked. In crystals, the enthalpies of making ZnF₂ and GaF₃ from their metals' oxides and F₂, with O₂ given off, were compared with measured ones, at 298 K and with r²SCAN's harmonic modes. HSE06's were 2.5% off (0.05 eV for each F; a root mean square), within our bar of 0.2 eV, r²SCAN's and DD-PBE0's 3%, and HISS's 6%. In crystalline In₂O₃ and ZnO, r²SCAN's search found no form that traps further electrons. That agrees with measured films of In₂O₃ and (Mg,Zn)O, in which F is a shallow donor, though most of their F gives no carrier. HSE06's gap of amorphous InGaZnO₄ is 21% under measured ones, and DD-PBE0's and HISS's are 8 to 9% over.", "cell": {"atoms": "In24 Ga24 Zn24 O96", "side_Å": 13.11, "film's_density_g/cm³": 5.53}, "site": "cell 1, site 111 (InGa2), an O that was chosen at random, apart from its cell's others", "that_O_in_the_perfect_film": {"its_metals_(and_how_many_O_each_has)": "Ga at 1.81 Å (4 O), Ga at 1.90 Å (4 O), In at 2.14 Å (6 O)", "Bader_charge_e": -1.31, "electron's_potential_energy_over_the_mean_at_O_eV": 0.33, "atoms_within_3.5_Å_of_it_xyz": "O 0.00 0.00 0.00; Ga 0.52 -1.62 0.62; Ga 1.00 1.61 0.01; In -0.69 0.15 -2.02; O 0.17 2.05 -1.60; O 1.14 -1.27 -2.22; O -0.39 -1.77 2.24; O 2.79 0.93 -0.06; O 0.50 2.46 1.59; Zn 2.69 -0.84 -1.06; O -0.24 -2.98 -0.39; O 2.34 -1.79 0.66; O -2.76 0.23 -1.62; O -2.51 1.48 1.38; O 1.75 -0.03 2.85"}, "cell's_gap_eV": {"r²SCAN": 1.36, "HSE06": 2.53, "DD-PBE0": 3.64, "HISS": 3.42, "HSE06, relaxed": 2.61}, "calculated_static_permittivity_in_the_correction": 11.0, "charges": [{"charge": "+1", "starting_structures": "22", "it_is": "a fluoride ion", "its_anions": [{"atom": "F", "its_metals_(and_how_many_O_each_has)": "Ga at 1.86 Å (3 O), In at 2.24 Å (5 O)", "Bader_charge_e": -0.78}], "from_the_chosen_site_Å": 0.13, "film's_change": {"furthest_move": "Ga by 0.58 Å", "move_over_0.5_Å": "1 Ga", "bonds_made": "1 Ga–O"}, "atoms_within_3.5_Å_xyz": "F 0.00 0.00 0.00; Ga 0.65 -1.63 0.60; In -0.62 0.23 -2.14; Ga 1.29 2.21 -0.20; O 0.17 2.10 -1.63; O 1.17 -1.11 -2.23; O -0.29 -1.70 2.18; O -0.18 -2.87 -0.45; O 2.45 -1.61 0.55; O 0.60 2.56 1.50; O 2.83 1.13 -0.23; Zn 2.77 -0.61 -1.14; O -2.40 1.52 1.31; O -2.64 0.28 -1.67; O 1.85 0.02 2.82", "its_own_atoms'_wavenumbers_cm⁻¹": [476, 280, 174], "formation_energy_eV": {"r²SCAN": -1.38, "HSE06": -1.15, "DD-PBE0": -0.72, "HISS": -0.85, "HSE06, relaxed": -1.11}, "of_which_the_images'_correction_in_r²SCAN_eV": 0.12, "to_add_for_a_free_energy_eV": {"against": "1 bar of F₂ and 0.2 bar of O₂", "100 °C": -0.07, "250 °C": -0.1, "400 °C": -0.13}}, {"charge": "−1", "starting_structures": "44, of which 21 shared their charge with a band, or had no bond to hold it", "it_is": "a fluoride ion, with two electrons trapped near it", "its_anions": [{"atom": "F", "its_metals_(and_how_many_O_each_has)": "Ga at 1.84 Å (3 O), In at 2.45 Å (4 O)", "Bader_charge_e": -0.79}], "trapped_electrons": {"of_the_highest_filled_level": "In with 4 O has 20% (and gains 0.58 e), Zn with 3 O has 20% (and gains 0.48 e)", "closest_of_those_metals": "In–Zn at 2.68 Å, against 3.33 in the perfect film"}, "from_the_chosen_site_Å": 0.38, "film's_change": {"furthest_move": "O by 3.34 Å", "move_over_0.5_Å": "6 O, 1 In, 1 Ga and 1 Zn", "bonds_broken": "4 In–O and 4 Zn–O", "bonds_made": "1 In–O, 2 Ga–O and 3 Zn–O"}, "atoms_within_3.5_Å_xyz": "F 0.00 0.00 0.00; Ga 0.56 -1.73 0.30; Ga 1.23 2.05 -0.42; In -0.94 0.14 -2.26; O 0.94 -0.93 -2.34; O 0.17 1.96 -1.89; O -0.28 -1.93 1.94; O 0.48 2.53 1.21; O 2.36 -1.75 0.25; O -2.48 1.36 0.86; O 2.82 0.99 -0.32; Zn 2.62 -0.66 -1.42; O -0.28 -2.98 -0.73; O 1.80 -0.15 2.58; Ga -1.38 2.79 1.18; Zn -3.10 1.17 -1.06", "its_own_atoms'_wavenumbers_cm⁻¹": [476, 252, 166], "trapped_electrons'_Kohn–Sham_level_from_the_conduction_edge_eV": {"r²SCAN": -0.49, "HSE06": -1.08, "DD-PBE0": -2.04, "HISS": -1.57, "HSE06, relaxed": -1.05}, "formation_energy_eV": {"r²SCAN": 0.68, "HSE06": 0.5, "DD-PBE0": 0.07, "HISS": 0.28, "HSE06, relaxed": 0.45}, "of_which_the_images'_correction_in_r²SCAN_eV": 0.07, "to_add_for_a_free_energy_eV": {"against": "1 bar of F₂ and 0.2 bar of O₂"}}], "between_the_charges'_forms_in_r²SCAN_Å": {"+1 and −1": 0.4}, "levels_from_the_conduction_edge_eV": {"(+1/−1)": {"r²SCAN": 1.03, "HSE06": 0.83, "DD-PBE0": 0.39, "HISS": 0.57, "HSE06, relaxed": 0.78}}, "stablest_of_these_charges_at_the_conduction_edge,_before_any_hop": {"r²SCAN": "+1", "HSE06": "+1", "DD-PBE0": "+1", "HISS": "+1", "HSE06, relaxed": "+1"}, "those_methods_agree_on_it": true, "formation_energy_of_this_site's_bare_vacancy,_before_any_settling_elsewhere,_by_charge_eV": {"+2": {"r²SCAN": 2.84, "HSE06": 3.03, "DD-PBE0": 3.98, "HISS": 3.95, "HSE06, relaxed": 3.08}, "0": {"r²SCAN": 3.54, "HSE06": 3.33, "DD-PBE0": 3.42, "HISS": 3.75, "HSE06, relaxed": 3.31}}, "energy_of_filling_it_from_½F₂,_with_electrons_at_the_conduction_edge_eV": {"from charge 0 to +1": {"r²SCAN": -4.92, "HSE06": -4.48, "DD-PBE0": -4.13, "HISS": -4.59, "HSE06, relaxed": -4.42}, "from charge +2 to +1": {"r²SCAN": -4.22, "HSE06": -4.18, "DD-PBE0": -4.7, "HISS": -4.8, "HSE06, relaxed": -4.19}}, "if_it_parts_into_that_vacancy_and_a_distant_ion": {"added_ions_compared_in_this_cell": 2, "formation_energy_of_the_lowest_at_−1_eV": {"r²SCAN": -3.83, "HSE06": -3.88, "DD-PBE0": -4.43, "HISS": -4.7, "HSE06, relaxed": -3.89}, "its_sum_with_the_neutral_vacancy's_eV": {"r²SCAN": -0.29, "HSE06": -0.55, "DD-PBE0": -1.02, "HISS": -0.95, "HSE06, relaxed": -0.58}, "that_sum_over_the_searched_form_at_−1_eV": {"r²SCAN": -0.97, "HSE06": -1.05, "DD-PBE0": -1.08, "HISS": -1.24, "HSE06, relaxed": -1.04}, "level_(+1/−1)_with_that_sum,_from_the_conduction_edge_eV": {"r²SCAN": 0.54, "HSE06": 0.3, "DD-PBE0": -0.15, "HISS": -0.05, "HSE06, relaxed": 0.26}}, "notes": ["At charge −1, in r²SCAN, the highest filled level lies within 0.55 eV of the conduction edge, so in a larger cell the band may take its electrons.", "At charge −1, the film doesn't go back once the defect is undone, but in r²SCAN stays 0.49 eV over where it began.", "In r²SCAN, HSE06, DD-PBE0, HISS and relaxed HSE06 it's a shallow donor here, unless the ion can leave its site behind, and this form at −1 is at most metastable."], "note_on_the_runs": "A run of rough relaxations has up to four, with the time of all and the steps of the longest.", "run_times": ["rough r²SCAN relaxations of a search, in our DFT code, 28 runs (168 atoms): 122 to 3,515 s each on 4 vCPUs (AMD EPYC, Intel Xeon).", "relaxations with a learned potential, and not DFT (168 atoms): 6 s on one shared H100.", "r²SCAN relaxation and single point, in our DFT code, 3 runs (168 atoms): 161 to 633 s each on 8 vCPUs (AMD EPYC, Intel Xeon).", "single points in HSE06, DD-PBE0, HISS, with the search for lower states, in our DFT code, 2 runs (168 atoms): 44 to 48 s each on one H100.", "HSE06 relaxation and single point, in our DFT code, 2 runs (168 atoms): 23 to 28 s each on one H100.", "r²SCAN force constants by finite differences, in our DFT code, 3 runs (168 atoms): 247 to 632 s each on 8 vCPUs (AMD EPYC, Intel Xeon).", "the molecule F₂ in each method, with its modes, in our DFT code (2 atoms): 455 s on 8 vCPUs (Intel Xeon).", "the molecule O₂ in each method, in our DFT code (2 atoms): 229 s on 8 vCPUs (AMD EPYC).", "rough r²SCAN relaxations of a search, in our DFT code (168 atoms): 42 s on 8 vCPUs (AMD EPYC).", "r²SCAN relaxation and single point, in our DFT code (168 atoms): 12 s on one H200.", "single points in HSE06, DD-PBE0, HISS, with the search for lower states, in our DFT code (168 atoms): 39 s on one H200.", "HSE06 relaxation and single point, in our DFT code (168 atoms): 20 s on one H200.", "single points in r²SCAN, HSE06, DD-PBE0, HISS, with the search for lower states, in our DFT code (168 atoms): 120 s on one H200.", "single points in HSE06, with the search for lower states, in our DFT code (168 atoms): 39 s on one H200."]}